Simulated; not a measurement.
{"formula": "La2Co3Sn5", "space_group": "Ibam", "property": "electric field gradients and quadrupole couplings", "method": {"name": "r²SCAN", "program": "dft", "known_error": "In our tests on 74 crystals, none a known magnet or with a U, 83 quadrupole couplings lay typically 10% from the measured ones, but small ones can be far off, and in four salts with nearly degenerate d orbitals Fe's Mössbauer splittings were mostly 1.6 to 3 times too large."}, "notes": ["The gradients are for atoms at rest. Vzz is the tensor's principal value of largest size. A coupling is the size of eQVzz/h, for the isotope's tabulated quadrupole moment Q (Stone, IAEA, INDC(NDS)-0833, 2021). A site's number counts its element's sites in the structure's order.", "Spin–orbit coupling is left out, which can move the gradients at and beside Sn. In our tests it moved some heavy elements' by next to nothing, and Bi's in Bi₂Se₃ by over half.", "The gradients are those of the magnetic state, whose order, uneven filling of the orbitals or slight distortion can give a site a gradient or an asymmetry that the structure's symmetry forbids. Where it makes a site's atoms differ, the largest is given. An NQR line leaves out the hyperfine field of that order, which would split it.", "The remaining notes are on the crystal's structure and ground state.", "r²SCAN puts the magnetic metals Cr, Fe and Co too low in energy beside many of their compounds, so one that has been made can seem unstable, most of all where that element is among its competing phases.", "r²SCAN can give a metal moments that are too large, or that the real one lacks, and can choose the wrong order."], "caution": "Some of these results are doubtful; see the notes after them.", "values": {"sites": {"La": {"Vzz_1e21_V_per_m2": 2.24, "asymmetry": 0.13, "isotope": "139La", "quadrupole_coupling_size_MHz": 11.2, "highest_NQR_line_MHz": 2.39}, "Co1": {"Vzz_1e21_V_per_m2": -4.68, "asymmetry": 0.09, "Vzz_axis": "at 54° to its shortest bond (to Sn)", "isotope": "59Co", "quadrupole_coupling_size_MHz": 47.6, "highest_NQR_line_MHz": 10.2}, "Co2": {"Vzz_1e21_V_per_m2": 1.49, "asymmetry": 0.61, "Vzz_axis": "at 86° to its shortest bond (to Sn)", "isotope": "59Co", "quadrupole_coupling_size_MHz": 15.1, "highest_NQR_line_MHz": 3.12}, "Sn1": {"Vzz_1e21_V_per_m2": 6.39, "asymmetry": 0.96}, "Sn2": {"Vzz_1e21_V_per_m2": -18.6, "asymmetry": 0.28}, "Sn3": {"Vzz_1e21_V_per_m2": -18.2, "asymmetry": 0.46}}}, "structure": {"cell": {"a": 10.66, "b": 12.883, "c": 6.399}, "sites": [["La", "8j", 0.2418, 0.3622, 0], ["Co", "4a", 0, 0, 0.25], ["Co", "8j", 0.1116, 0.6351, 0], ["Sn", "4b", 0.5, 0, 0.25], ["Sn", "8g", 0, 0.2427, 0.25], ["Sn", "8j", 0.16, 0.0951, 0]], "relaxed_in": "r²SCAN", "starting_structure": "a guess, made by putting other elements into a known structure and scaling its cell"}, "ground_state": {"method": "r²SCAN", "program": "dft", "energy_above_hull_meV_per_atom": 79, "magnetic_order": "antiferromagnetic", "kind_of_order_is_decided_in_this_method": false}, "notes_on_the_results": {"notes": ["By Löwdin's projections, Co1's d orbitals hold 7.80 electrons, and dxy + dx²−y² − (dxz + dyz)/2 − dz² is −0.10, with z along the axis of Vzz; Co2's d orbitals hold 8.00 electrons, and dxy + dx²−y² − (dxz + dyz)/2 − dz² is +0.07, with z along the axis of Vzz. These counts move charge from anions to cations, so they compare only between sites with like neighbours, and to about 0.03 electron. A positive imbalance makes Vzz more positive, but uneven p orbitals, which aren't counted, often outweigh it.", "At La, Sn1, Sn2 and Sn3, a coarser mesh of k-points may change the gradient by up to a quarter, or by 0.04 × 10²¹ V/m² where it is small.", "Where the asymmetry is near 1, Vzz's sign and axis say little.", "The remaining notes are on the crystal's structure and ground state.", "The crystal's relaxation began in space group C2/c with 20 atoms in the primitive cell, and ended within 0.03 Å of the higher symmetry of space group Ibam.", "The magnetic order is undecided, since the lowest states are too close to rank with confidence.", "In its magnetic order, a distortion shifts atoms by up to 0.01 Å, which is averaged out in the structure that is given."]}, "run_times": {"this_property": ["r²SCAN single point with electric field gradients, 2 runs (40 atoms, spin-polarised): 8.7 min (60 k-points) and 20 min (120 k-points) on 16 vCPUs (Intel Xeon).", "r²SCAN single point (40 atoms, 112 k-points, spin-polarised): 23 min on 16 vCPUs (Intel Xeon).", "Together these used 14 vCPU-hours."]}}